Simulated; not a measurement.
{"formula": "Sc2MgZr", "space_group": "P4mm", "property": "electric field gradients and quadrupole couplings", "method": {"name": "r²SCAN", "program": "dft", "known_error": "In our tests on 74 crystals, none a known magnet or with a U, 83 quadrupole couplings lay typically 10% from the measured ones, but small ones can be far off, and in four salts with nearly degenerate d orbitals Fe's Mössbauer splittings were mostly 1.6 to 3 times too large."}, "notes": ["The gradients are for atoms at rest. Vzz is the tensor's principal value of largest size. A coupling is the size of eQVzz/h, for the isotope's tabulated quadrupole moment Q (Stone, IAEA, INDC(NDS)-0833, 2021). A site's number counts its element's sites in the structure's order.", "The gradients are those of the magnetic state, whose order, uneven filling of the orbitals or slight distortion can give a site a gradient or an asymmetry that the structure's symmetry forbids. Where it makes a site's atoms differ, the largest is given. An NQR line leaves out the hyperfine field of that order, which would split it.", "The remaining notes are on the crystal's structure and ground state.", "r²SCAN can give a metal moments that are too large, or that the real one lacks, and can choose the wrong order."], "caution": "Some of these results are doubtful; see the notes after them.", "structure": {"cell": {"a": 3.284, "c": 8.82}, "sites": [["Sc", "1a", 0, 0, 0], ["Sc", "1b", 0.5, 0.5, 0.26], ["Mg", "1a", 0, 0, 0.5113], ["Zr", "1b", 0.5, 0.5, 0.7598]], "relaxed_in": "r²SCAN", "starting_structure": "a calculated one from the Alexandria database"}, "values": {"sites": {"Sc1": {"Vzz_1e21_V_per_m2": 1.21, "asymmetry": 0.0, "Vzz_axis": "along c", "isotope": "45Sc", "quadrupole_coupling_size_MHz": 6.44, "highest_NQR_line_MHz": 1.38}, "Sc2": {"Vzz_1e21_V_per_m2": 1.1, "asymmetry": 0.0, "Vzz_axis": "along c", "isotope": "45Sc", "quadrupole_coupling_size_MHz": 5.84, "highest_NQR_line_MHz": 1.25}, "Mg": {"Vzz_1e21_V_per_m2": -0.51, "asymmetry": 0.0, "isotope": "25Mg", "quadrupole_coupling_size_MHz": 2.48, "highest_NQR_line_MHz": 0.743}, "Zr": {"Vzz_1e21_V_per_m2": 2.7, "asymmetry": 0.0, "isotope": "91Zr", "quadrupole_coupling_size_MHz": 11.5, "highest_NQR_line_MHz": 3.45}}}, "ground_state": {"method": "r²SCAN", "program": "dft", "energy_above_hull_meV_per_atom": 51, "magnetic_order": "antiferromagnetic"}, "notes_on_the_results": {"notes": ["At Mg and Zr, a coarser mesh of k-points may change the gradient by up to a quarter, or by 0.04 × 10²¹ V/m² where it is small.", "The remaining notes are on the crystal's structure and ground state.", "The crystal lies 51 meV per atom above another structure of this formula, one from OQMD in space group P4/mmm."]}, "run_times": {"this_property": ["r²SCAN single point with electric field gradients, 2 runs (8 atoms, spin-polarised): 97 s (968 k-points) and 2.5 min (2,028 k-points) on 16 vCPUs (Intel Xeon)."]}}